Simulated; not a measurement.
{"step": "MoCl* + H* → Mo* + HCl*", "face": "tetragonal MoSi₂(110)", "about": "Part of a network of reactions for the thermal atomic layer deposition of MoSi2 on itself. The slab was cut from the crystal at rev-vdW-DF2's lattice (a = 3.215, c = 7.867 Å), and is 6.8 Å thick, with its lowest 50% of atoms held and Mo and Si outermost. In rev-vdW-DF2 its surface energy is 8% above that of the lowest face that was tried, (112), at chemical potentials midway between those of the film's equilibria with its two neighbouring solids. In rev-vdW-DF2's tests of this slab with Cl, CO and an adatom, a finer k-mesh than the energies' moved an energy of adsorption by up to 0.005 eV (0.2%), a wider cell (where the site was the same) by 0.007 eV (0.3%), and more held layers by 0.04 eV (2.1%), where the percentages are of those energies' mean size. The film is taken to be this form of the crystal, though it may grow in another, or be amorphous.", "method": "Plane-wave PAW DFT in our DFT code. rev-vdW-DF2 made the structures and vibrations, from starts that learned potentials proposed, and r²SCAN+rVV10, optB88-vdW and RPBE are single points on those structures. optB88-vdW is close kin to rev-vdW-DF2, so their agreement shows little, and RPBE has no dispersion, so it binds large fragments too weakly. A star marks what is adsorbed. Each fragment is alone in its cell on a clean face, where a film that grows is crowded and rough. Energies are electronic, with no zero-point energy unless they say so. The slab is Mo28Si56, with its lowest 42 atoms held, in a cell of 1.25 nm² by 22.5 Å, with a dipole correction. Its k-mesh is 2×2 shifted for structures and 3×3 for energies, which are extrapolated from a Gaussian smearing of 0.2 eV. Each energy had a search for lower electronic states. rev-vdW-DF2's also tested for a magnet, and the other methods have spin only where it found one. Wavenumbers are with the slab held still, so by the reduced mass the stretch of a bond to one of its atoms is too low, by up to about half where that atom is much the lighter. Reactants and products are each at their lowest found, and apart, from runs that aren't among those timed here. Atoms count as bonded within 1.22 times the sum of their covalent radii plus 0.1 Å, and hollows of different stacking aren't told apart.", "search": "The learned potential PET-MAD began 36 scans and 80 guesses with the bonds half made, and refined the lowest, which it also tried at 24 other places. Another learned potential climbed from 32 copies of the lowest tops. DFT tried 3 of the lowest paths, and a lower one may exist. Moves between sites and conformers are taken to be faster than the step. One calculator jumped between all these structures, which is the likely cause of any warning on its trajectory's energy.", "known_errors": ["Against 15 barriers of small molecules on Ru, Rh, Ir and NiAl, derived from measurements (three are those of functionals that match molecular beams, one of them RPBE), the mean absolute error was 0.41 eV (46% of the mean size) in rev-vdW-DF2, 0.50 (55%) in r²SCAN+rVV10, 0.35 (39%) in optB88-vdW and 0.16 (18%) in RPBE. On average rev-vdW-DF2 put the 7 from the gas 0.56 eV (77%) too low, the 5 splittings on the surface 0.29 eV (31%) too low and the 3 recombinations 0.28 eV (22%) too high. In rev-vdW-DF2, 29 differences between them of over 0.2 eV (0.87 on average) were 58% off, and 86% had the right sign. So rev-vdW-DF2 missed our pass mark (0.2 eV and 25%, with differences under 50% off and 85% right in sign). RPBE met it. Trends between faces are barely tested. No measured case had a halogen, a precursor or a large ligand, or was on Mo or a silicide.", "In all 26 whole reactions that were checked against tabulated enthalpies (of metal halides, carbonyls and RuO₄), all four methods put the way from the gaseous precursor to the film too far uphill, by a mean 1.6 to 1.9 eV a molecule (47% to 57% of the mean size). Their spread doesn't show this error, and how it's shared among the steps is unknown.", "A random 162 steps were searched again on PET-MAD alone, about three times as hard and from another seed. In rev-vdW-DF2 its top was over 0.1 eV lower (about 14% of a typical barrier) in 24, and that much higher in 11. Only 10 of the lower ones were converged saddles that lead to the products, and those were at most 0.5 eV lower.", "As a test of the program alone, VASP made r²SCAN+rVV10 single points on the same structures for 1099 steps of smaller fragments without spin. Its barriers differed from our DFT code's by a mean 0.004 eV (0.6% of their mean size), and by at most 0.03."], "outcome": "The top is a saddle that was converged on DFT's forces, with a negative curvature along its mode. DFT relaxations from its two sides gave the structures before and after it. Those could stop at 0.05 eV/Å, so either may be a shelf and no true minimum.", "top_above_the_reactants_eV": {"rev-vdW-DF2": 2.08, "r²SCAN+rVV10": 2.2, "optB88-vdW": 2.12, "RPBE": 2.07, "range": "0.13 eV, 6% of their mean size (0.12 eV without RPBE)"}, "reaction_energy_eV": {"rev-vdW-DF2": 1.85, "r²SCAN+rVV10": 1.97, "optB88-vdW": 1.91, "RPBE": 1.99, "range": "0.14 eV, 7% of their mean size (0.12 eV without RPBE)", "signs": "agree"}, "rates": {"about": "By transition-state theory, at kT/h over the highest in free energy of the top and the two sides, with no tunnelling, diffusion or count of equivalent paths. Where two fragments meet, a constant is per site, and is to be multiplied by both coverages. The adsorbate's atoms vibrate harmonically on a rigid slab, with imaginary modes and those under 50 cm⁻¹ raised to that, which understates the entropy of what is loosely bound.", "°C": [200, 300, 400], "forward": {"rev-vdW-DF2_zero_point_change_to_the_top_eV": 0.03, "rev-vdW-DF2_prefactor_over_the_top_at_300_°C_per_s": "3.7e+12", "log10_rate_constant_per_s": {"rev-vdW-DF2": [-9.9, -6.0, -3.2], "r²SCAN+rVV10": [-11.2, -7.1, -4.2], "optB88-vdW": [-10.3, -6.3, -3.5], "RPBE": [-9.8, -5.9, -3.1], "range": [1.4, 1.2, 1.1], "range_without_RPBE": [1.3, 1.1, 1.0]}}, "backward": {"rev-vdW-DF2_zero_point_change_to_the_top_eV": -0.02, "rev-vdW-DF2_prefactor_over_the_top_at_300_°C_per_s": "2.5e+12", "log10_rate_constant_per_s": {"rev-vdW-DF2": [10.2, 10.6, 10.8], "r²SCAN+rVV10": [10.1, 10.5, 10.8], "optB88-vdW": [10.4, 10.8, 11.0], "RPBE": [11.8, 11.9, 12.0], "range": [1.7, 1.4, 1.2], "range_without_RPBE": [0.3, 0.3, 0.2]}}}, "in_rev-vdW-DF2": {"apart": {"MoCl*": "Mo to 2 Mo and 2 Si", "H*": "H to 1 Mo", "Mo*": "Mo to 2 Mo and 2 Si", "HCl*": "Cl to 1 Mo"}, "along_the_path": {"before": {"eV_against_the_top_on_the_structures_mesh": -2.29, "parting_Mo1–Cl2_Å": 2.3, "forming_Cl2–H3_Å": 3.0, "bonded": "Mo to 2 Mo and 2 Si; H to 1 Mo"}, "top": {"eV_against_the_top_on_the_structures_mesh": 0.0, "parting_Mo1–Cl2_Å": 4.75, "forming_Cl2–H3_Å": 1.33, "bonded": "Mo to 2 Mo and 2 Si"}, "after": {"eV_against_the_top_on_the_structures_mesh": -0.19, "parting_Mo1–Cl2_Å": 6.11, "forming_Cl2–H3_Å": 1.31, "bonded": "Mo to 2 Mo and 2 Si; Cl to 1 Mo"}}, "at_the_top": {"bonds_to_the_slab_Å": {"Mo1–Si(s)": [2.34, 2.37], "Mo1–Mo(s)": [2.38, 3.39]}, "own_bonds_Å": {"Cl2–H3": 1.33}, "bader_charge_e": -0.18, "bader_charges_e": {"Mo1": -0.08, "Cl2": -0.35, "H3": 0.25}, "work_function_eV": {"clean": 4.45, "with_it": 4.34}, "d_band_centre_of_the_bonded_atoms_when_clean_eV": -0.11, "largest_move_of_a_slab_atom_Å": 0.28, "wavenumbers_cm-1": "36i 39 70 121 154 236 341 455 2277", "structure_Å": "Mo1 0.00 0.00 1.69; Cl2 -3.20 3.19 3.14; H3 -2.36 2.56 2.32; Si(s) -0.32 -1.55 -0.03; Si(s) 1.65 0.80 0.19; Mo(s) -1.11 1.18 -0.05; Mo(s) 2.27 -1.79 -0.08"}}, "notes_on_the_results": {"doubts": ["The minimum just before the top, with the reactants side by side, lies 0.20 eV below them apart, so the barrier from there is that much higher."]}, "run_times": ["a search for a fragment's poses with the learned potential PET-MAD (86 atoms): 108 s on 16 vCPUs (AMD EPYC).", "a search for a step's saddles with the learned potential PET-MAD (87 atoms): 4,268 s on 16 vCPUs (Intel Xeon).", "rev-vdW-DF2 search for a saddle and its ends in our DFT code, with the learned potential PET-MAD choosing the steps, 2 runs (87 atoms): 897 to 1,996 s each on 16 vCPUs (AMD EPYC).", "rev-vdW-DF2 relaxation of a slab in our DFT code (84 atoms): 23 s on 16 vCPUs (AMD EPYC).", "rev-vdW-DF2 single point on a slab in our DFT code, with a search for lower electronic states, 3 runs (84 to 87 atoms): 35 to 324 s each on 16 vCPUs (AMD EPYC, Intel Xeon).", "r²SCAN+rVV10 single point on a slab in our DFT code, with a search for lower electronic states, 2 runs (84 to 87 atoms): 114 to 251 s each on 16 vCPUs (AMD EPYC, Intel Xeon).", "optB88-vdW single point on a slab in our DFT code, with a search for lower electronic states, 2 runs (84 to 87 atoms): 44 to 63 s each on 16 vCPUs (AMD EPYC, Intel Xeon).", "RPBE single point on a slab in our DFT code, with a search for lower electronic states, 2 runs (84 to 87 atoms): 24 to 101 s each on 16 vCPUs (AMD EPYC, Intel Xeon).", "searches for saddles and their ends with a learned potential, and not DFT (87 atoms): 30 s on one shared H100.", "rev-vdW-DF2 force constants of an adsorbate by finite differences in our DFT code (87 atoms): 230 s on 16 vCPUs (AMD EPYC)."]}